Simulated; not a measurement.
{"series": "Core levels of aromatic rings, as free molecules", "what_changes": "the ring", "about": "These values are gathered from the members' own records, and the series may have further members that aren't given here. A pair of members is compared in the methods that have both. The methods disagree on it if two put it in opposite orders, each by more than any stated margin, and it's otherwise too close to tell if one is within that margin. Signs are counted likewise. A percentage is null where the mean size is within the margin. Agreement between methods doesn't show that they're right.", "quantities": [{"quantity": "C 1s binding energy from the vacuum level, in eV", "methods_and_checks": ["Plane-wave PAW DFT in VASP 6.6.1, as the difference of total energies with and without a core hole, corrected on a surface for the hole's periodic images. Each functional takes the same structure, which r²SCAN+rVV10 in our DFT code relaxed, mostly from a learned potential's proposal. Each element's binding energies are tied to one measured line, so the functionals' agreement on their size shows little, and it's their changes between members that test them. The runs have a frozen core, and on our test molecules r²SCAN's 2p shifts of Al, Si, P and S were on average 6 to 7% larger than all-electron PySCF's, by up to 0.6 eV, and some metals' were off by as large a share or more. A small shift whose initial- and final-state parts nearly cancel can be off by a larger one. A member with unlike atoms of an element gives the sort that its note names. Unless the quantity names an element, that atom can be of another element from one member to the next, as the one that binds comes first. Outside metals each face has its own zero, its vacuum level, so a change of binding energy between faces includes that of their potentials, and spectra wouldn't show it as it stands. Members can differ in their site and coverage, and their own records have the known errors."], "members": [{"member": "C6H6", "note": "1s of C bonded to H and 2 C", "r²SCAN": 290.32, "HSE06": 290.36, "RPBE": 290.23, "PBEsol": 290.41}, {"member": "pyridine", "note": "1s of C bonded to H and 2 C; only 1 of the 3 such atoms", "r²SCAN": 291.01, "HSE06": 291.06, "RPBE": 290.9, "PBEsol": 291.09}, {"member": "pyrrole", "note": "1s of C bonded to H and 2 C", "r²SCAN": 289.88, "HSE06": 289.93, "RPBE": 289.81, "PBEsol": 289.98}, {"member": "thiophene", "note": "1s of C bonded to H and 2 C", "r²SCAN": 290.44, "HSE06": 290.49, "RPBE": 290.35, "PBEsol": 290.52}, {"member": "imidazole", "note": "1s of C bonded to H, C and N; only 1 of the 2 such atoms", "r²SCAN": 290.84, "HSE06": 290.89, "RPBE": 290.75, "PBEsol": 290.93}, {"member": "triazole", "note": "1s of C bonded to H and 2 N; only 1 of the 2 such atoms", "r²SCAN": 292.12, "HSE06": 292.21, "RPBE": 291.97, "PBEsol": 292.16}, {"member": "benzotriazole", "note": "1s of C bonded to H and 2 C; only 1 of the 4 such atoms", "r²SCAN": 290.48, "HSE06": 290.52, "RPBE": 290.37, "PBEsol": 290.57}], "agreement": {"margin": 0.1, "all methods": {"on_each_member's_sign": {"agree": 7, "disagree": 0}, "on_each_pair's_order": {"agree": 20, "disagree": 0, "too_close_to_tell": 1}}, "HSE06 against r²SCAN": {"on_each_member's_sign": {"agree": 7, "disagree": 0}, "on_each_pair's_order": {"agree": 20, "disagree": 0, "too_close_to_tell": 1}, "mean_difference": 0.0529, "mean_absolute_difference_as_percent_of_the_mean_size": 0.0, "mean_absolute_difference_in_changes_between_members_as_percent_of_their_mean_size": 2.0}, "RPBE against r²SCAN": {"on_each_member's_sign": {"agree": 7, "disagree": 0}, "on_each_pair's_order": {"agree": 20, "disagree": 0, "too_close_to_tell": 1}, "mean_difference": -0.101, "mean_absolute_difference_as_percent_of_the_mean_size": 0.0, "mean_absolute_difference_in_changes_between_members_as_percent_of_their_mean_size": 3.5}, "PBEsol against r²SCAN": {"on_each_member's_sign": {"agree": 7, "disagree": 0}, "on_each_pair's_order": {"agree": 20, "disagree": 0, "too_close_to_tell": 1}, "mean_difference": 0.0814, "mean_absolute_difference_as_percent_of_the_mean_size": 0.0, "mean_absolute_difference_in_changes_between_members_as_percent_of_their_mean_size": 2.5}}}, {"quantity": "N 1s binding energy from the vacuum level, in eV", "methods_and_checks": ["Plane-wave PAW DFT in VASP 6.6.1, as the difference of total energies with and without a core hole, corrected on a surface for the hole's periodic images. Each functional takes the same structure, which r²SCAN+rVV10 in our DFT code relaxed, mostly from a learned potential's proposal. Each element's binding energies are tied to one measured line, so the functionals' agreement on their size shows little, and it's their changes between members that test them. The runs have a frozen core, and on our test molecules r²SCAN's 2p shifts of Al, Si, P and S were on average 6 to 7% larger than all-electron PySCF's, by up to 0.6 eV, and some metals' were off by as large a share or more. A small shift whose initial- and final-state parts nearly cancel can be off by a larger one. A member with unlike atoms of an element gives the sort that its note names. Unless the quantity names an element, that atom can be of another element from one member to the next, as the one that binds comes first. Outside metals each face has its own zero, its vacuum level, so a change of binding energy between faces includes that of their potentials, and spectra wouldn't show it as it stands. Members can differ in their site and coverage, and their own records have the known errors."], "members": [{"member": "pyridine", "note": "1s of N bonded to 2 C", "r²SCAN": 404.58, "HSE06": 404.61, "RPBE": 404.48, "PBEsol": 404.68}, {"member": "pyrrole", "note": "1s of N bonded to H and 2 C", "r²SCAN": 406.17, "HSE06": 406.18, "RPBE": 406.09, "PBEsol": 406.24}, {"member": "imidazole", "note": "1s of N bonded to H and 2 C", "r²SCAN": 406.74, "HSE06": 406.76, "RPBE": 406.63, "PBEsol": 406.8}, {"member": "triazole", "note": "1s of N bonded to 2 C", "r²SCAN": 405.01, "HSE06": 405.05, "RPBE": 404.91, "PBEsol": 405.11}, {"member": "benzotriazole", "note": "1s of N bonded to H, C and N", "r²SCAN": 406.92, "HSE06": 406.97, "RPBE": 406.78, "PBEsol": 406.98}], "agreement": {"margin": 0.1, "all methods": {"on_each_member's_sign": {"agree": 5, "disagree": 0}, "on_each_pair's_order": {"agree": 10, "disagree": 0}}, "HSE06 against r²SCAN": {"on_each_member's_sign": {"agree": 5, "disagree": 0}, "on_each_pair's_order": {"agree": 10, "disagree": 0}, "mean_difference": 0.03, "mean_absolute_difference_as_percent_of_the_mean_size": 0.0, "mean_absolute_difference_in_changes_between_members_as_percent_of_their_mean_size": 1.6}, "RPBE against r²SCAN": {"on_each_member's_sign": {"agree": 5, "disagree": 0}, "on_each_pair's_order": {"agree": 10, "disagree": 0}, "mean_difference": -0.106, "mean_absolute_difference_as_percent_of_the_mean_size": 0.0, "mean_absolute_difference_in_changes_between_members_as_percent_of_their_mean_size": 2.0}, "PBEsol against r²SCAN": {"on_each_member's_sign": {"agree": 5, "disagree": 0}, "on_each_pair's_order": {"agree": 10, "disagree": 0}, "mean_difference": 0.078, "mean_absolute_difference_as_percent_of_the_mean_size": 0.0, "mean_absolute_difference_in_changes_between_members_as_percent_of_their_mean_size": 1.9}}}]}